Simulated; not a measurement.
{"material": "amorphous Al₀.₈Ca₀.₂O₁.₄ on GaP", "family": "amorphous insulators on silicon, germanium and other cubic channels", "design": {"channel": "GaP", "host": "Al", "guest": "Ca", "share": 0.2, "nitrogen": 0}, "what": "one periodic stack of amorphous Al₀.₈Ca₀.₂O₁.₄ and GaP(001), with two interfaces", "formula": "Al48Ca12Ga48O96P40", "method": "A stack is periodic, with two abrupt interfaces on GaP(001), and has no native oxide, interlayer, hydrogen or fixed charge. Both of the channel's faces end in Ga. The insulator has just enough extra anions to take the electrons of the faces' cut bonds. The insulator was melted and quenched between the faces by the learned potential PET-MAD, with every mass set to 25 u, under restraints that keep the channel whole, its back bonds free of anions, the anions apart and the film unpolarised. Then r²SCAN relaxed it for up to about eight steps at one k-point, with the channel's inner planes held, and lined up the two sides by the potentials at their atoms. The insulator's edges are medians over 6 cells of the glass alone, which PET-MAD quenched and r²SCAN relaxed. They are from PBE0 with 1/ε∞ of exact exchange, in one snapshot of PET-MAD's zero-point and 300 K vibrations. The channel's edges are HSE06's at r²SCAN's lattice, with the valence edge raised as spin–orbit coupling raises r²SCAN's. The code is our DFT code, but for the channel's lattice and spin–orbit shift and the glass's ε∞, which are VASP's.", "check_against_measurements": {"summary": "This method failed its check, against internal photoemission from one group on 12 channels and photoemission from seven groups on silicon. Between channels, a change in the insulator's conduction edge over the channel's valence edge was 0.68 eV off (root mean square), where 0.5 was allowed and predicting no change gives 0.70. A change of insulator was 0.69 eV off for electrons, against 0.64, and 0.87 for holes, against 0.92. Without silica, both were about twice as far off as predicting no change. Against internal photoemission, the conduction edges of insulators other than silica lay 0.5 eV too low on silicon, on average, and 0.5 eV too high on germanium. Barriers for holes were 0.7 eV too high on average, and Al₂O₃'s and HfO₂'s on silicon 0.9 to 2.3 eV too high. Nine of the alloy channels weren't compared, SiGe among them. The channel's gap, which the barrier for electrons subtracts, is unchecked, as are the density, the permittivity and the bonds.", "properties": {}}, "caveats": ["The potential feels no long-range field, and it sets where the ions near the interface end up, and so the interface's dipole. Melting eight pairs again in r²SCAN moved their mean barriers by up to 0.7 eV, and the standard errors leave that out.", "A stack has a gap if r²SCAN gives it over 0.3 eV at its one k-point. The others are averaged in, and the mean is unsound if they are the majority.", "By our own rule, a cell is partly crystallised if its cations' strongest Bragg peak is over half a perfect crystal's. Glassy ones have 0.15 to 0.4 of it, and some lie between.", "The hybrid's gaps of these glasses can miss those of real films by about 2 eV either way. Silica's is 9.9 eV against a measured 8.9 (Afanas'ev and Stesmans, 2000)."], "against_photoemission": "This very pair wasn't compared. In the check's Al₂O₃ on GaP, the insulator's conduction edge over the channel's valence edge is 0.21 eV below one group's measured value, and the barrier for holes is 1.27 eV above what follows from that group's gap of the insulator. This design may miss by another amount.", "this_stack": {"electron_barrier_ev": 1.188, "hole_barrier_ev": 3.554, "r2scan_gap_at_one_k_point_ev": 2.032}, "mean_of_all_stacks": {"electron_barrier_ev": 1.882, "hole_barrier_ev": 2.866, "percent_with_a_gap": 100.0}, "partly_crystallised": false, "strongest_bragg_peak_of_the_cations": 0.175, "mean_atom_of_the_channel_faces": {"bonds_to_insulator_anions": 2.0, "bonds_to_insulator_cations": 0.312, "bonds_along_the_face": 0.0, "share_with_under_four_bonds": 0.062}, "largest_force_left_ev_angstrom": 0.09, "quench_ps": 13.8, "structure_from_learned_potential": {"lattice_angstrom": [[10.9, 0.0, 0.0], [0.0, 10.9, 0.0], [0.0, 0.0, 33.098]], "sites_fractional": [["Ga", 0.029, 0.0149, 0.4085], ["Ga", 0.2381, 0.2406, 0.4204], ["Ga", 0.0306, 0.5142, 0.4191], ["Ga", 0.2273, 0.7671, 0.419], ["Ga", 0.5414, 0.0253, 0.4098], ["Ga", 0.744, 0.2518, 0.4057], ["Ga", 0.5187, 0.5238, 0.4102], ["Ga", 0.7506, 0.7171, 0.41], ["P", 0.1358, 0.378, 0.3752], ["P", 0.3829, 0.1325, 0.3751], ["P", 0.1327, 0.8803, 0.367], ["P", 0.3717, 0.644, 0.3763], ["P", 0.6277, 0.3862, 0.3668], ["P", 0.8851, 0.1303, 0.3715], ["P", 0.6428, 0.8745, 0.3722], ["P", 0.8874, 0.6119, 0.3703], ["Ga", 0.0073, 0.2589, 0.3305], ["Ga", 0.2614, 0.0088, 0.33], ["Ga", 0.0016, 0.7506, 0.3295], ["Ga", 0.2571, 0.5066, 0.3324], ["Ga", 0.5004, 0.255, 0.3301], ["Ga", 0.7582, 0.0029, 0.3294], ["Ga", 0.5011, 0.7567, 0.3316], ["Ga", 0.7554, 0.5022, 0.3274], ["P", 0.125, 0.125, 0.2882], ["P", 0.375, 0.375, 0.2882], ["P", 0.125, 0.625, 0.2882], ["P", 0.375, 0.875, 0.2882], ["P", 0.625, 0.125, 0.2882], ["P", 0.875, 0.375, 0.2882], ["P", 0.625, 0.625, 0.2882], ["P", 0.875, 0.875, 0.2882], ["Ga", 0.0, 0.0, 0.247], ["Ga", 0.25, 0.25, 0.247], ["Ga", 0.0, 0.5, 0.247], ["Ga", 0.25, 0.75, 0.247], ["Ga", 0.5, 0.0, 0.247], ["Ga", 0.75, 0.25, 0.247], ["Ga", 0.5, 0.5, 0.247], ["Ga", 0.75, 0.75, 0.247], ["P", 0.125, 0.375, 0.2058], ["P", 0.375, 0.125, 0.2058], ["P", 0.125, 0.875, 0.2058], ["P", 0.375, 0.625, 0.2058], ["P", 0.625, 0.375, 0.2058], ["P", 0.875, 0.125, 0.2058], ["P", 0.625, 0.875, 0.2058], ["P", 0.875, 0.625, 0.2058], ["Ga", 0.0, 0.25, 0.1647], ["Ga", 0.25, 0.0, 0.1647], ["Ga", 0.0, 0.75, 0.1647], ["Ga", 0.25, 0.5, 0.1647], ["Ga", 0.5, 0.25, 0.1647], ["Ga", 0.75, 0.0, 0.1647], ["Ga", 0.5, 0.75, 0.1647], ["Ga", 0.75, 0.5, 0.1647], ["P", 0.125, 0.125, 0.1235], ["P", 0.375, 0.375, 0.1235], ["P", 0.125, 0.625, 0.1235], ["P", 0.375, 0.875, 0.1235], ["P", 0.625, 0.125, 0.1235], ["P", 0.875, 0.375, 0.1235], ["P", 0.625, 0.625, 0.1235], ["P", 0.875, 0.875, 0.1235], ["Ga", 0.0039, 0.0055, 0.0804], ["Ga", 0.2516, 0.2498, 0.081], ["Ga", 0.9998, 0.5015, 0.0834], ["Ga", 0.2521, 0.7516, 0.0819], ["Ga", 0.4928, 0.0043, 0.0806], ["Ga", 0.7526, 0.2469, 0.0833], ["Ga", 0.4963, 0.4992, 0.0831], ["Ga", 0.743, 0.7565, 0.0838], ["P", 0.1212, 0.3811, 0.0397], ["P", 0.3573, 0.116, 0.0384], ["P", 0.1334, 0.8787, 0.0399], ["P", 0.3732, 0.6218, 0.0397], ["P", 0.6246, 0.373, 0.0437], ["P", 0.8816, 0.1369, 0.0387], ["P", 0.623, 0.8766, 0.0386], ["P", 0.8663, 0.6262, 0.0468], ["Ga", 0.9773, 0.2911, 0.9955], ["Ga", 0.2197, 0.9368, 0.976], ["Ga", 0.9829, 0.7601, 0.0095], ["Ga", 0.2127, 0.5321, 0.9998], ["Ga", 0.5077, 0.2308, 0.0102], ["Ga", 0.7709, 0.9935, 0.0025], ["Ga", 0.5303, 0.7115, 0.0019], ["Ga", 0.7553, 0.4953, 0.0051], ["O", 0.0204, 0.1518, 0.7345], ["Ca", 0.6401, 0.9953, 0.7455], ["O", 0.4734, 0.244, 0.7809], ["Al", 0.1712, 0.8848, 0.6454], ["Ca", 0.8772, 0.3541, 0.9078], ["O", 0.3805, 0.972, 0.9536], ["O", 0.2408, 0.8418, 0.4694], ["Al", 0.1342, 0.1578, 0.9237], ["Al", 0.9913, 0.7722, 0.4662], ["O", 0.2333, 0.3052, 0.4725], ["O", 0.9688, 0.2882, 0.8106], ["Al", 0.4054, 0.7643, 0.6108], ["Al", 0.8265, 0.9079, 0.9309], ["O", 0.8682, 0.9502, 0.7325], ["Al", 0.3135, 0.503, 0.6999], ["O", 0.5805, 0.4525, 0.7506], ["O", 0.3807, 0.4764, 0.5219], ["O", 0.2461, 0.2822, 0.818], ["O", 0.4772, 0.2242, 0.4893], ["O", 0.8296, 0.7074, 0.5609], ["O", 0.5332, 0.0176, 0.5362], ["O", 0.6749, 0.6825, 0.7003], ["Al", 0.6391, 0.26, 0.4801], ["Al", 0.6255, 0.303, 0.7664], ["O", 0.8022, 0.8423, 0.6482], ["O", 0.0793, 0.3755, 0.7183], ["O", 0.0807, 0.6449, 0.983], ["Al", 0.6896, 0.0456, 0.5464], ["Al", 0.4186, 0.2074, 0.7234], ["Al", 0.1662, 0.9924, 0.4821], ["O", 0.3826, 0.1026, 0.6767], ["Ca", 0.8394, 0.7092, 0.8693], ["O", 0.2395, 0.7937, 0.9408], ["O", 0.0703, 0.1463, 0.8722], ["O", 0.6692, 0.5687, 0.8878], ["Al", 0.3997, 0.9022, 0.7881], ["O", 0.7672, 0.3267, 0.4541], ["O", 0.6499, 0.601, 0.9785], ["O", 0.8876, 0.1005, 0.6551], ["Ca", 0.5822, 0.1424, 0.6436], ["O", 0.3081, 0.6455, 0.5962], ["O", 0.1991, 0.5013, 0.6581], ["O", 0.1093, 0.0314, 0.9529], ["O", 0.8141, 0.1521, 0.8804], ["O", 0.742, 0.0409, 0.9479], ["Al", 0.39, 0.8321, 0.9249], ["O", 0.3638, 0.859, 0.5705], ["O", 0.7763, 0.5682, 0.6134], ["Al", 0.5939, 0.5395, 0.7052], ["O", 0.012, 0.9277, 0.4554], ["Al", 0.3837, 0.0133, 0.5606], ["Ca", 0.0419, 0.2968, 0.5067], ["O", 0.3894, 0.1281, 0.5982], ["O", 0.4607, 0.4397, 0.8546], ["Al", 0.6542, 0.7941, 0.6637], ["Al", 0.0572, 0.5425, 0.857], ["O", 0.2504, 0.532, 0.9454], ["Al", 0.8473, 0.4105, 0.8091], ["Al", 0.1716, 0.2434, 0.7226], ["O", 0.4406, 0.4122, 0.4395], ["Al", 0.9032, 0.2396, 0.6218], ["O", 0.8685, 0.7638, 0.8042], ["O", 0.4329, 0.9412, 0.7387], ["O", 0.9473, 0.9411, 0.5851], ["Ca", 0.397, 0.4508, 0.7902], ["Al", 0.1906, 0.6888, 0.7721], ["O", 0.9996, 0.2025, 0.5828], ["O", 0.2765, 0.1464, 0.7487], ["O", 0.12, 0.4053, 0.8722], ["O", 0.2867, 0.7947, 0.7914], ["O", 0.8505, 0.437, 0.5459], ["O", 0.2645, 0.5757, 0.7447], ["Al", 0.2761, 0.132, 0.6359], ["Ca", 0.6275, 0.8019, 0.4894], ["O", 0.6668, 0.3215, 0.9035], ["O", 0.6292, 0.6272, 0.4381], ["Al", 0.4945, 0.978, 0.8521], ["O", 0.1526, 0.0993, 0.4379], ["O", 0.9005, 0.5042, 0.8495], ["Al", 0.3376, 0.1695, 0.7981], ["O", 0.5021, 0.9505, 0.4578], ["Ca", 0.2382, 0.7124, 0.5298], ["Al", 0.6823, 0.6749, 0.5836], ["Al", 0.6162, 0.4267, 0.8661], ["O", 0.7324, 0.7847, 0.9205], ["O", 0.9144, 0.9163, 0.8873], ["O", 0.0518, 0.6507, 0.8949], ["Al", 0.4545, 0.0645, 0.4909], ["Al", 0.6956, 0.4348, 0.627], ["Al", 0.9529, 0.64, 0.7838], ["O", 0.5797, 0.1918, 0.7169], ["O", 0.3631, 0.0318, 0.8221], ["O", 0.1745, 0.0183, 0.6122], ["Al", 0.1054, 0.2767, 0.8413], ["O", 0.4503, 0.5628, 0.6834], ["O", 0.573, 0.7446, 0.618], ["O", 0.6926, 0.3745, 0.8189], ["Al", 0.8335, 0.9756, 0.622], ["Ca", 0.7922, 0.514, 0.48], ["Al", 0.527, 0.4989, 0.54], ["Al", 0.1687, 0.6082, 0.6184], ["Al", 0.9003, 0.8438, 0.5433], ["Al", 0.7178, 0.3417, 0.5541], ["O", 0.1734, 0.2282, 0.6637], ["Al", 0.1004, 0.3767, 0.6657], ["O", 0.0392, 0.2702, 0.945], ["O", 0.3354, 0.8549, 0.6537], ["O", 0.0757, 0.9382, 0.684], ["O", 0.9352, 0.0278, 0.8071], ["O", 0.3098, 0.0394, 0.5123], ["O", 0.5904, 0.649, 0.5405], ["Al", 0.902, 0.5607, 0.576], ["O", 0.0377, 0.7535, 0.7527], ["O", 0.7534, 0.2899, 0.6078], ["Ca", 0.8643, 0.381, 0.7131], ["O", 0.8852, 0.8738, 0.9807], ["O", 0.0951, 0.6065, 0.8093], ["O", 0.0266, 0.7771, 0.5184], ["O", 0.8331, 0.7347, 0.4602], ["O", 0.6391, 0.1454, 0.4351], ["Al", 0.9662, 0.0412, 0.6998], ["O", 0.5376, 0.0874, 0.8894], ["O", 0.5928, 0.4314, 0.585], ["O", 0.4924, 0.7284, 0.947], ["O", 0.878, 0.5093, 0.7673], ["O", 0.293, 0.1956, 0.9183], ["Al", 0.6333, 0.6634, 0.9279], ["O", 0.7692, 0.922, 0.5248], ["O", 0.4359, 0.8547, 0.8772], ["Ca", 0.9512, 0.7596, 0.6861], ["O", 0.3285, 0.3436, 0.715], ["O", 0.6279, 0.4046, 0.5109], ["Al", 0.059, 0.0575, 0.5733], ["Al", 0.9213, 0.1679, 0.7775], ["O", 0.1052, 0.7414, 0.64], ["Al", 0.931, 0.0568, 0.8634], ["O", 0.987, 0.4564, 0.4675], ["O", 0.7831, 0.2374, 0.7612], ["O", 0.855, 0.3962, 0.9759], ["O", 0.5806, 0.9352, 0.6755], ["Ca", 0.3181, 0.3951, 0.8984], ["Al", 0.9328, 0.8849, 0.7769], ["Al", 0.4251, 0.1113, 0.93], ["O", 0.714, 0.196, 0.5273], ["O", 0.5594, 0.9238, 0.8065], ["O", 0.6845, 0.4285, 0.678], ["O", 0.9509, 0.3673, 0.6489], ["Al", 0.1517, 0.66, 0.9351], ["O", 0.7073, 0.0412, 0.5989], ["O", 0.5368, 0.1902, 0.9586], ["Al", 0.3792, 0.3622, 0.4841], ["Al", 0.6758, 0.1603, 0.9109], ["Al", 0.4235, 0.9458, 0.6877], ["O", 0.0574, 0.5586, 0.5846], ["O", 0.0903, 0.6713, 0.4371], ["O", 0.0795, 0.0601, 0.5221]]}, "structure_after_r2scan": {"lattice_angstrom": [[10.9, 0.0, 0.0], [0.0, 10.9, 0.0], [0.0, 0.0, 33.098]], "sites_fractional": [["Ga", 0.0208, 0.0061, 0.4072], ["Ga", 0.2277, 0.2308, 0.4195], ["Ga", 0.0205, 0.507, 0.4179], ["Ga", 0.219, 0.7589, 0.4186], ["Ga", 0.5324, 0.0163, 0.4089], ["Ga", 0.7388, 0.2435, 0.4059], ["Ga", 0.5089, 0.5138, 0.4096], ["Ga", 0.7419, 0.7091, 0.4095], ["P", 0.1307, 0.3733, 0.3746], ["P", 0.3765, 0.1277, 0.3746], ["P", 0.1291, 0.8744, 0.3661], ["P", 0.3665, 0.6397, 0.3759], ["P", 0.6243, 0.3807, 0.3669], ["P", 0.8811, 0.1265, 0.371], ["P", 0.6387, 0.8692, 0.3716], ["P", 0.8818, 0.608, 0.3694], ["Ga", 0.0043, 0.2559, 0.3302], ["Ga", 0.2573, 0.005, 0.3296], ["Ga", 0.9978, 0.7467, 0.3291], ["Ga", 0.2535, 0.5032, 0.3322], ["Ga", 0.4965, 0.2505, 0.33], ["Ga", 0.7547, 0.9997, 0.3293], ["Ga", 0.4977, 0.7526, 0.3314], ["Ga", 0.7511, 0.4983, 0.3272], ["P", 0.125, 0.125, 0.2882], ["P", 0.375, 0.375, 0.2882], ["P", 0.125, 0.625, 0.2882], ["P", 0.375, 0.875, 0.2882], ["P", 0.625, 0.125, 0.2882], ["P", 0.875, 0.375, 0.2882], ["P", 0.625, 0.625, 0.2882], ["P", 0.875, 0.875, 0.2882], ["Ga", 0.0, 0.0, 0.247], ["Ga", 0.25, 0.25, 0.247], ["Ga", 0.0, 0.5, 0.247], ["Ga", 0.25, 0.75, 0.247], ["Ga", 0.5, 0.0, 0.247], ["Ga", 0.75, 0.25, 0.247], ["Ga", 0.5, 0.5, 0.247], ["Ga", 0.75, 0.75, 0.247], ["P", 0.125, 0.375, 0.2058], ["P", 0.375, 0.125, 0.2058], ["P", 0.125, 0.875, 0.2058], ["P", 0.375, 0.625, 0.2058], ["P", 0.625, 0.375, 0.2058], ["P", 0.875, 0.125, 0.2058], ["P", 0.625, 0.875, 0.2058], ["P", 0.875, 0.625, 0.2058], ["Ga", 0.0, 0.25, 0.1647], ["Ga", 0.25, 0.0, 0.1647], ["Ga", 0.0, 0.75, 0.1647], ["Ga", 0.25, 0.5, 0.1647], ["Ga", 0.5, 0.25, 0.1647], ["Ga", 0.75, 0.0, 0.1647], ["Ga", 0.5, 0.75, 0.1647], ["Ga", 0.75, 0.5, 0.1647], ["P", 0.125, 0.125, 0.1235], ["P", 0.375, 0.375, 0.1235], ["P", 0.125, 0.625, 0.1235], ["P", 0.375, 0.875, 0.1235], ["P", 0.625, 0.125, 0.1235], ["P", 0.875, 0.375, 0.1235], ["P", 0.625, 0.625, 0.1235], ["P", 0.875, 0.875, 0.1235], ["Ga", 0.003, 0.0049, 0.0801], ["Ga", 0.2519, 0.2484, 0.081], ["Ga", 0.0001, 0.5, 0.0833], ["Ga", 0.251, 0.7512, 0.0817], ["Ga", 0.4926, 0.0037, 0.0807], ["Ga", 0.7515, 0.2462, 0.0828], ["Ga", 0.4961, 0.4977, 0.0827], ["Ga", 0.7428, 0.7556, 0.0838], ["P", 0.1181, 0.3757, 0.0391], ["P", 0.3527, 0.1101, 0.0384], ["P", 0.1285, 0.8747, 0.0389], ["P", 0.3689, 0.6185, 0.0394], ["P", 0.6196, 0.3669, 0.0423], ["P", 0.8782, 0.1329, 0.0378], ["P", 0.6198, 0.8729, 0.0384], ["P", 0.8623, 0.6208, 0.0467], ["Ga", 0.9732, 0.2861, 0.9945], ["Ga", 0.2061, 0.9227, 0.9734], ["Ga", 0.9771, 0.7537, 0.009], ["Ga", 0.2088, 0.5268, 0.9994], ["Ga", 0.5016, 0.2235, 0.0083], ["Ga", 0.7668, 0.9876, 0.0015], ["Ga", 0.5264, 0.7077, 0.002], ["Ga", 0.7515, 0.4896, 0.0047], ["O", 0.9975, 0.1318, 0.7333], ["Ca", 0.6159, 0.9809, 0.7417], ["O", 0.4602, 0.2203, 0.7786], ["Al", 0.1476, 0.8619, 0.6438], ["Ca", 0.8633, 0.3369, 0.9079], ["O", 0.3678, 0.9585, 0.9521], ["O", 0.2281, 0.8303, 0.4694], ["Al", 0.1196, 0.1414, 0.9215], ["Al", 0.981, 0.761, 0.4649], ["O", 0.217, 0.2956, 0.4711], ["O", 0.9501, 0.2706, 0.8088], ["Al", 0.3849, 0.7445, 0.6091], ["Al", 0.8151, 0.8945, 0.9301], ["O", 0.8471, 0.9293, 0.7312], ["Al", 0.2912, 0.4807, 0.6985], ["O", 0.5601, 0.4337, 0.751], ["O", 0.3643, 0.4613, 0.5204], ["O", 0.2292, 0.2632, 0.8149], ["O", 0.4616, 0.2096, 0.486], ["O", 0.812, 0.6847, 0.5589], ["O", 0.514, 0.0027, 0.535], ["O", 0.6536, 0.6608, 0.6994], ["Al", 0.6256, 0.2443, 0.479], ["Al", 0.6095, 0.2941, 0.7725], ["O", 0.7798, 0.82, 0.6468], ["O", 0.0579, 0.3547, 0.7168], ["O", 0.0745, 0.6365, 0.9827], ["Al", 0.671, 0.0267, 0.5452], ["Al", 0.3987, 0.1844, 0.7199], ["Al", 0.1514, 0.981, 0.4814], ["O", 0.3514, 0.075, 0.6748], ["Ca", 0.8243, 0.6942, 0.8689], ["O", 0.2277, 0.7799, 0.9384], ["O", 0.0539, 0.1306, 0.8702], ["O", 0.6498, 0.5556, 0.8876], ["Al", 0.3827, 0.8804, 0.7871], ["O", 0.7586, 0.3121, 0.4554], ["O", 0.6433, 0.5946, 0.9787], ["O", 0.8655, 0.0785, 0.654], ["Ca", 0.5536, 0.1162, 0.641], ["O", 0.2859, 0.6274, 0.5944], ["O", 0.1779, 0.4788, 0.6567], ["O", 0.0942, 0.0113, 0.9486], ["O", 0.7974, 0.1355, 0.8783], ["O", 0.7315, 0.0292, 0.9468], ["Al", 0.3787, 0.818, 0.9238], ["O", 0.3469, 0.841, 0.5687], ["O", 0.7565, 0.5474, 0.6121], ["Al", 0.5721, 0.5189, 0.7049], ["O", 0.0012, 0.916, 0.4533], ["Al", 0.3646, 0.9959, 0.5591], ["Ca", 0.0229, 0.2874, 0.5046], ["O", 0.3651, 0.1098, 0.5968], ["O", 0.4448, 0.4185, 0.853], ["Al", 0.6319, 0.771, 0.6625], ["Al", 0.0418, 0.5262, 0.8564], ["O", 0.2408, 0.5192, 0.9443], ["Al", 0.8333, 0.3947, 0.8093], ["Al", 0.1517, 0.2233, 0.7211], ["O", 0.4256, 0.4038, 0.4379], ["Al", 0.8793, 0.2185, 0.6212], ["O", 0.8488, 0.7452, 0.8035], ["O", 0.4098, 0.9172, 0.7373], ["O", 0.9252, 0.9206, 0.5835], ["Ca", 0.3724, 0.4309, 0.7887], ["Al", 0.1722, 0.6691, 0.771], ["O", 0.9764, 0.1818, 0.5825], ["O", 0.2576, 0.1261, 0.747], ["O", 0.1062, 0.3879, 0.8698], ["O", 0.2739, 0.7685, 0.7912], ["O", 0.833, 0.416, 0.5446], ["O", 0.2418, 0.5534, 0.7435], ["Al", 0.25, 0.1096, 0.634], ["Ca", 0.6101, 0.7858, 0.4877], ["O", 0.6541, 0.3068, 0.9029], ["O", 0.6198, 0.618, 0.4368], ["Al", 0.4789, 0.9611, 0.8505], ["O", 0.1444, 0.0878, 0.4367], ["O", 0.8846, 0.4879, 0.8496], ["Al", 0.3211, 0.1486, 0.7959], ["O", 0.4889, 0.9397, 0.4561], ["Ca", 0.2219, 0.6992, 0.5287], ["Al", 0.6638, 0.6542, 0.5821], ["Al", 0.5991, 0.4127, 0.8668], ["O", 0.7209, 0.771, 0.9202], ["O", 0.8995, 0.8998, 0.8857], ["O", 0.0389, 0.6337, 0.8942], ["Al", 0.4372, 0.0508, 0.4896], ["Al", 0.6741, 0.415, 0.6261], ["Al", 0.934, 0.6227, 0.7831], ["O", 0.5529, 0.1568, 0.7089], ["O", 0.3448, 0.0117, 0.8207], ["O", 0.151, 0.9947, 0.6104], ["Al", 0.089, 0.2595, 0.8388], ["O", 0.4288, 0.5399, 0.6829], ["O", 0.5524, 0.7214, 0.6163], ["O", 0.6778, 0.3602, 0.8196], ["Al", 0.8119, 0.9538, 0.6209], ["Ca", 0.7777, 0.5022, 0.4798], ["Al", 0.5098, 0.4823, 0.5388], ["Al", 0.1483, 0.5861, 0.617], ["Al", 0.8804, 0.8228, 0.5418], ["Al", 0.6991, 0.3227, 0.553], ["O", 0.1497, 0.2073, 0.6621], ["Al", 0.0772, 0.3552, 0.6642], ["O", 0.0284, 0.2551, 0.9436], ["O", 0.3115, 0.8304, 0.652], ["O", 0.052, 0.9161, 0.6821], ["O", 0.9149, 0.0098, 0.8057], ["O", 0.293, 0.0268, 0.511], ["O", 0.574, 0.6319, 0.5384], ["Al", 0.8828, 0.5386, 0.5754], ["O", 0.0188, 0.7359, 0.7521], ["O", 0.731, 0.2706, 0.6065], ["Ca", 0.8401, 0.3625, 0.7123], ["O", 0.8766, 0.8644, 0.9797], ["O", 0.0763, 0.5888, 0.8084], ["O", 0.0111, 0.7633, 0.5174], ["O", 0.8231, 0.7229, 0.4594], ["O", 0.6301, 0.1367, 0.433], ["Al", 0.9445, 0.0203, 0.6985], ["O", 0.5225, 0.0718, 0.8877], ["O", 0.5734, 0.4149, 0.5836], ["O", 0.4816, 0.7183, 0.9473], ["O", 0.8592, 0.491, 0.7669], ["O", 0.2787, 0.18, 0.9168], ["Al", 0.6203, 0.6515, 0.928], ["O", 0.7496, 0.9024, 0.5235], ["O", 0.4245, 0.8364, 0.8758], ["Ca", 0.9289, 0.7385, 0.685], ["O", 0.3077, 0.3216, 0.7132], ["O", 0.6109, 0.388, 0.5096], ["Al", 0.0359, 0.0384, 0.5718], ["Al", 0.8985, 0.1494, 0.7762], ["O", 0.0817, 0.7183, 0.6385], ["Al", 0.9144, 0.0399, 0.8617], ["O", 0.9726, 0.4482, 0.4658], ["O", 0.7574, 0.2176, 0.761], ["O", 0.8513, 0.3919, 0.9748], ["O", 0.5546, 0.9096, 0.6731], ["Ca", 0.3013, 0.3801, 0.8978], ["Al", 0.9104, 0.8668, 0.7759], ["Al", 0.4119, 0.0974, 0.9289], ["O", 0.6942, 0.1774, 0.5262], ["O", 0.5419, 0.9078, 0.8045], ["O", 0.663, 0.4101, 0.6772], ["O", 0.9262, 0.3465, 0.6485], ["Al", 0.1403, 0.6458, 0.934], ["O", 0.6867, 0.0195, 0.5976], ["O", 0.5252, 0.1768, 0.9567], ["Al", 0.3646, 0.3492, 0.4823], ["Al", 0.6609, 0.1447, 0.9098], ["Al", 0.3986, 0.9216, 0.6863], ["O", 0.0377, 0.5331, 0.5837], ["O", 0.0816, 0.6625, 0.4355], ["O", 0.0621, 0.045, 0.521]]}, "definitions": "The barrier for holes is the channel's valence edge less the insulator's, and that for electrons is the insulator's conduction edge less the channel's. By our own rule, the glass's valence edge passes over one filled level for every 20 anions, which in oxides usually puts it 0.2 to 0.7 eV under the highest, and with nitrogen can put it further. Its conduction edge passes over up to as many empty levels that are spread over fewer than ten atoms.", "run_times": ["r²SCAN and HSE06 on the channel's crystal in our DFT code (8 atoms): 15 s on 16 vCPUs (AMD EPYC).", "melt, quench and vibrations of the glass with PET-MAD, 6 runs (120 atoms): 2,624 to 3,227 s each on 4 vCPUs (AMD EPYC).", "r²SCAN relaxation of the glass in our DFT code, 6 runs (120 atoms): 98 to 275 s each on 16 vCPUs (AMD EPYC).", "levels of the glass in our DFT code, once with HSE06 and twice with dielectric-dependent PBE0, 6 runs (120 atoms): 168 to 495 s each on 16 vCPUs (AMD EPYC, Intel Xeon).", "melt and quench of the insulator on the channel with PET-MAD, 10 runs (244 atoms): 553 to 1,349 s each on 16 vCPUs (AMD EPYC, Intel Xeon).", "r²SCAN relaxation of the stack in our DFT code, 10 runs (244 atoms): 131 to 268 s each on 16 vCPUs (AMD EPYC, Intel Xeon)."]}